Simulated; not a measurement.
{"formula": "Ca2Pt2P", "space_group": "C2/c", "property": "optical response and colour of a metal", "method": {"name": "r²SCAN", "program": "dft", "known_error": "In our tests on 21 metals, its reflectance near 633 nm missed the measured one by 4 percentage points in the median, but by 19 to 28 in copper, TiN and AuAl₂, and in an earlier test by 38 in VN."}, "notes": ["The spectrum is that of independent particles, without local fields or spin–orbit coupling. The free electrons' damping isn't calculated, but taken as 0.1 eV. The transitions between bands are smeared by 0.1 eV, and their lifetimes, which would smooth peaks and dips, are left out.", "A reflectance is a flat surface's at normal incidence, and the colour is that of its mirror reflection in daylight. They and ε are means over polarisations. The film is free-standing and has that mean ε, and the sunlight is AM1.5G. The sphere is far smaller than the wavelength, and a value for a range is a mean over photon energy.", "The lowest plasmon is taken as the first energy at which ε₁ rises through zero with an ε₂ under 2, or under 5 if that zero is sharp. The strongest peak of energy loss can lie far higher. Over 8 eV ε₁ often grazes zero, so the plasmon can be many eV wide, and another zero could have counted. Its energy hasn't been tested against measurement."], "structure": {"cell": {"a": 9.534, "b": 5.468, "c": 7.863, "beta": 102.98}, "sites": [["Ca", "8f", 0.1518, 0.1214, 0.1585], ["Pt", "8f", 0.1256, 0.3832, 0.4869], ["P", "4e", 0, 0.6371, 0.25]], "relaxed_in": "r²SCAN", "starting_structure": "a calculated one from the Alexandria database"}, "values": {"unscreened_plasma_energy_of_free_electrons_eV": 2.71, "least_unscreened_plasma_energy_over_polarisations_eV": 1.48, "polarisation_of_plasmon_and_onset": "in the direction in which the crystal conducts best", "lowest_plasmon_eV": 13.71, "interband_onset_eV": null, "reflectance_percent": {"450 nm": 42, "550 nm": 42, "633 nm": 43, "650 nm": 45}, "permittivity_at_633_nm": {"ε1": 3.4, "ε2": 10}, "interband_ε2": {"0.5 eV": 43, "0.75 eV": 26, "1 eV": 20, "1.25 eV": 15, "1.5 eV": 13, "2 eV": 10, "3 eV": 11, "5 eV": 8.6}, "colour_CIELAB": {"L*": 71, "a*": 0, "b*": 1, "C*": 1}, "sunlight_absorbed_by_an_opaque_piece_percent": 53, "daylight_through_a_10_nm_film_percent": 40, "width_of_hyperbolic_range_eV": 0.0, "absorption_of_a_small_sphere_in_water_um2_per_um3": {"400 to 700 nm": 17, "700 to 1350 nm": 5.6}, "mean_interband_ε2_from_800_to_2500_nm": 21}, "ground_state": {"method": "r²SCAN", "program": "dft", "energy_above_hull_meV_per_atom": 104, "magnetic_order": "none"}, "notes_on_the_results": {"notes": ["The free electrons' plasma energy is 2.71 eV (4.0 perpendicular to the ab plane, 1.9 along b and 1.5 along a). The plasmon is given for light polarised in the direction in which the crystal conducts best. That polarisation's ε₁ first rises through zero at 2.99 eV, but with an ε₂ of 5.5 that is too damped to count as a plasmon. The lowest zero that is sharp, or has little loss, is the plasmon at 13.71 eV.", "For light polarised in the direction in which the crystal conducts best, the ε₂ of the transitions between bands is already over 1 at 0.3 eV, the lowest energy that is looked at, so no onset is given. A clear window, in which it stays under 1 just above the plasmon, is looked for only where the plasmon lies under 5 eV.", "At 633 nm, by axis, ε is −5.8 + 11i at 6° from c, 7.6 + 8.4i along b and 8.4 + 12i nearly perpendicular to the bc plane. Depending on the polarisation, the reflectance runs from 33 to 57%, a contrast of 24 points.", "The absorption of a small sphere of it in water has no strong, clear peak between 0.5 and 5 eV, but rises to 52 μm² per μm³ by 5 eV. The sphere's plasmon needs ε₁ near −3.5 and a small ε₂.", "From 0.3 eV, the lowest energy that is looked at, to 3.99 eV, ε₁ is negative for one polarisation and positive for another, and that is the widest of several such stretches. But to count as hyperbolic it has to be larger in size than ε₂ in both, and no such range is 0.05 eV wide. Within that stretch it comes nearest at 1.08 eV, where ε is −26 + 28i along c and 14 + 13i perpendicular to the bc plane."]}, "run_times": {"this_property": ["r²SCAN single point with independent-particle optics (10 atoms, 300 k-points, 150-point k-mesh for the optics, 160 bands, k·p interpolation between the k-points): 55 s on 16 vCPUs (AMD EPYC)."]}}